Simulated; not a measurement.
{"formula": "Ba3CdGe2O8", "space_group": "P-3m1", "property": "electric field gradients and quadrupole couplings", "method": {"name": "r²SCAN", "program": "dft", "known_error": "In our tests on 74 crystals, 83 quadrupole couplings of various elements lay typically 10% from the measured ones, and within 25% four times in five, though small ones can be far off."}, "notes": ["The gradients are for atoms at rest. Vzz is the tensor's principal value of largest size. A coupling is the size of eQVzz/h, for the isotope's tabulated quadrupole moment Q (Stone, IAEA, INDC(NDS)-0833, 2021). A site's number counts its element's sites in the structure's order.", "The remaining notes are on the crystal's structure and ground state.", "The gap in r²SCAN is typically 20 to 30% too narrow, by our tests."], "values": {"sites": {"Ba1": {"Vzz_1e21_V_per_m2": -14.1, "asymmetry": 0.0, "isotope": "137Ba", "quadrupole_coupling_size_MHz": 80.4, "highest_NQR_line_MHz": 40.2}, "Ba2": {"Vzz_1e21_V_per_m2": -4.85, "asymmetry": 0.0, "isotope": "137Ba", "quadrupole_coupling_size_MHz": 27.7, "highest_NQR_line_MHz": 13.8}, "Cd": {"Vzz_1e21_V_per_m2": -3.8, "asymmetry": 0.0}, "Ge": {"Vzz_1e21_V_per_m2": -6.55, "asymmetry": 0.0, "isotope": "73Ge", "quadrupole_coupling_size_MHz": 31.1, "highest_NQR_line_MHz": 5.18}, "O1": {"Vzz_1e21_V_per_m2": 8.4, "asymmetry": 0.0, "Vzz_axis": "along c (towards a neighbouring Ge)", "isotope": "17O", "quadrupole_coupling_size_MHz": 5.2, "highest_NQR_line_MHz": 1.56}, "O2": {"Vzz_1e21_V_per_m2": 9.11, "asymmetry": 0.03, "Vzz_axis": "towards a neighbouring Ge", "isotope": "17O", "quadrupole_coupling_size_MHz": 5.64, "highest_NQR_line_MHz": 1.69}}}, "structure": {"cell": {"a": 5.855, "c": 7.494}, "sites": [["Ba", "1a", 0, 0, 0], ["Ba", "2d", "1/3", "2/3", 0.3413], ["Cd", "1b", 0, 0, 0.5], ["Ge", "2d", "1/3", "2/3", 0.786], ["O", "2d", "1/3", "2/3", 0.0154], ["O", "6i", 0.1728, 0.8272, 0.6936]], "relaxed_in": "r²SCAN", "starting_structure": "a calculated one from the Materials Project"}, "ground_state": {"method": "r²SCAN", "program": "dft", "energy_above_hull_meV_per_atom": 10, "magnetic_order": "none"}, "notes_on_the_results": {"notes": ["By Löwdin's projections, O1's p orbital along the axis of Vzz holds 1.52 electrons, and the two across it 1.76 each on average; O2's p orbital along the axis of Vzz holds 1.57 electrons, and the two across it 1.77 each on average. These counts move charge from anions to cations, so they compare only between sites with like neighbours, and to about 0.03 electron. In our tests such counts followed large changes of a gradient, but not always those of about 10%."]}, "run_times": {"this_property": ["r²SCAN single point with electric field gradients (14 atoms, 240 k-points): 12 s on 4 vCPUs (Intel Xeon).", "r²SCAN single point (14 atoms, 240 k-points): 14 s on 4 vCPUs (Intel Xeon).", "Together these used 1.7 vCPU-minutes."]}}